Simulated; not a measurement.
{"material": "Fm-3m TaC(100) on P4₂/mnm V₈N(100)", "family": "joints between two conductors", "design": {"substrate": "V8N", "film": "TaC", "fit": 1}, "method": "One abrupt interface between two stoichiometric slabs in vacuum, at 0 K, with the film strained to the substrate. Indices are on the axes of each space group's standard setting. Each crystal was relaxed beforehand in r²SCAN+rVV10 in VASP. The learned potential PET-MAD ranked its faces and endings, and with D3 chose the arrangement, and but for magnetic metals and some other magnets set the film's thinning and inner displacements and each slab's far face, which DFT holds as they are. r²SCAN+rVV10 in our DFT code (PAW, 480 eV, dipole correction) relaxed up to 6 Å on each side of the interface, and the same atoms of each slab alone, for up to three pairs of endings. The values are those of the pair with the highest work of separation less the cost of its two cuts, which is the potential's less what the bare slabs gain in DFT.", "check_against_measurements": {"summary": "The works were compared with published values for 30 pairs. The 6 pairs of solid elements, whose values rest on estimated surface energies, were 0.27 J/m² off (root mean square), but the 24 of a metal on a carbide, nitride or boride, mostly measured as liquid drops and then raised by 28% (the median by which the solid metals' calculated surface energies exceed their liquids' measured surface tensions), were 1.3 J/m² too high on average, and their differences hardly beat predicting none (1.15 against 1.26 J/m²). The work functions of 41 faces, nearly all of elements, were 0.31 eV off, and 0.11 eV too low on average. Works between other compounds, and the distance, are unchecked. About a fifth of the library was added after this comparison: most of its magnets, ordered alloys and semimetals, every crystal of over 24 atoms, and those with Pr, Nd or a noble gas.", "properties": {"work of separation": {"bar": "missed, with an error in a change of 1.18 J/m², against a bar of 0.45 and 1.44 for predicting no change", "least_change_taken_as_resolved": "1.45 J/m²"}, "contact potential": {"bar": "missed, with an error in a change of 0.41 eV, against a bar of 0.30 and 0.82 for predicting no change", "least_change_taken_as_resolved": "0.45 eV"}}}, "warnings": ["Nothing tests how far the two crystals would react in time, or whether this interface could be grown. Other faces, endings or oxygen contents can give very different values."], "substrate": {"formula": "V8N", "space_group": "P4_2/mnm", "lattice_lengths_A": [8.673, 8.673, 2.954], "face": "(100)", "cells_in_the_ending": 1, "outer_planes_before_relaxing": "V₂, V₂ at 0.4 Å, N at 1.4 Å, V₃ at 2.4 Å", "on_the_relaxed_bare_face": "each element's outermost atom lies at a depth of 0.0 Å for V and 1.3 Å for N", "bare_work_function_eV": 4.86}, "film": {"formula": "TaC", "space_group": "Fm-3m", "lattice_lengths_A": [4.455, 4.455, 4.455], "face": "(100)", "cells_in_the_ending": 1, "outer_planes_before_relaxing": "TaC, TaC at 2.2 Å", "on_the_relaxed_bare_face": "each element's outermost atom lies at a depth of 0.0 Å for C and 0.2 Å for Ta", "note": "The lattice lengths are the unstrained crystal's, and the bare levels the strained film's.", "bare_work_function_eV": 3.54}, "fit": "8 cells of TaC(100) on 3 of V₈N(100), with [010] along [010], in 76.9 Å² and 177 atoms; the film is strained by −0.5% and −2.7% in the plane and +0.6% along its normal", "values": {"work_of_separation_J_per_m2": 4.25, "shortest_distance_across_A": 2.05, "contact_potential_eV": -1.31}, "standard_errors": {}, "definitions": {"work_of_separation_J_per_m2": "The energy to part the interface into two relaxed slabs, with the film still strained.", "shortest_distance_across_A": "The shortest distance between an atom of the substrate and one of the film.", "contact_potential_eV": "The film's work function less the substrate's, on the bare faces that join."}, "search": ["the learned potential PET-MAD, with D3's dispersion, relaxed 30 placings of 3 pairs of endings, and has a work of separation of 4.54 J/m² for this one", "V₈N ends, before relaxing and in one cell of its face, in V₂, V₂ at 0.4 Å, N at 1.4 Å, V₃ at 2.4 Å", "TaC ends, before relaxing and in one cell of its face, in TaC, TaC at 2.2 Å"], "other_endings": ["in the same DFT with V₈N ending in V₂, V₂ at 2.0 Å, V₂ at 2.2 Å (the cut goes through a plane of V₄, and leaves it partly filled, with V₂), which ranks 1.04 J/m² behind: contact potential −0.42 eV and work of separation 3.45 J/m², with a bare work function of 3.96 eV for V₈N and C–V nearest across (its joined cell's furthest atom, of V, moved 2.61 Å; less sure, for a rearranged joined cell)"], "bonding": "shortest distance across 2.05 Å (C–V, the film's atom first); contacts within 1.17 times their covalent radii and 0.7 Å of both atoms' shortest: C–V 20.8 per nm² at 2.05–2.33 Å, Ta–V 18.2 per nm² at 2.61–2.90 Å", "structure": {"cell_A": [[0.0, 8.673, 0.0], [-8.861, 0.0, 0.0], [0.0, 0.0, 38.4]], "symbols": "V V V V N V V V V V V V V N V V V V V V V V N V V V V V V V V N V V V V V V V V N V V V V V V V V N V V V V V V V V N V V V V V V V V N V V V V V V V V N V V V V Ta C Ta C Ta C Ta C Ta C Ta C Ta C Ta C Ta C Ta C Ta C Ta C Ta C Ta C Ta C Ta C Ta C Ta C Ta C Ta C Ta C Ta C Ta C Ta C Ta C Ta C Ta C Ta C Ta C Ta C Ta C Ta C Ta C Ta C Ta C Ta C Ta C Ta C Ta C Ta C Ta C Ta C Ta C Ta C Ta C Ta C Ta C Ta C", "substrate_atoms": 81, "positions_from_the_learned_potential_A": [[-5.91, 7.17, 6.91], [-4.43, 5.37, 7.33], [-5.91, 3.3, 7.4], [-4.43, 1.16, 7.55], [-5.91, 8.62, 8.15], [-4.43, 7.68, 9.23], [-5.91, 5.48, 9.33], [-4.43, 3.35, 9.42], [-5.91, 1.3, 9.62], [-4.43, 5.71, 11.28], [-5.91, 7.68, 11.5], [-4.43, 1.1, 11.62], [-5.91, 3.36, 11.64], [-4.43, 4.34, 12.61], [-5.9, 5.32, 13.6], [-4.42, 7.56, 13.6], [-5.89, 1.01, 13.71], [-4.43, 2.98, 13.97], [-5.9, 7.33, 15.55], [-4.44, 5.29, 15.87], [-5.88, 3.28, 15.92], [-4.4, 0.96, 15.95], [-5.88, 0.04, 16.89], [-4.47, 7.58, 17.88], [-5.98, 5.61, 18.01], [-4.41, 3.23, 18.02], [-5.99, 1.44, 18.19], [-2.96, 7.17, 6.91], [-1.48, 5.37, 7.33], [-2.96, 3.3, 7.4], [-1.48, 1.16, 7.55], [-2.96, 8.62, 8.15], [-1.48, 7.68, 9.23], [-2.95, 5.48, 9.33], [-1.48, 3.35, 9.42], [-2.96, 1.3, 9.62], [-1.48, 5.71, 11.28], [-2.95, 7.68, 11.5], [-1.48, 1.1, 11.62], [-2.95, 3.36, 11.64], [-1.48, 4.34, 12.61], [-2.95, 5.29, 13.6], [-1.48, 7.56, 13.6], [-2.95, 0.99, 13.71], [-1.48, 2.98, 13.97], [-2.95, 7.2, 15.55], [-1.46, 5.3, 15.87], [-2.95, 3.18, 15.95], [-1.5, 0.97, 15.95], [-2.95, 8.54, 16.86], [-1.43, 7.58, 17.88], [-2.94, 5.18, 18.1], [-1.48, 3.23, 18.02], [-2.95, 1.01, 18.34], [-0.01, 7.17, 6.91], [-7.39, 5.37, 7.33], [-0.0, 3.3, 7.4], [-7.39, 1.16, 7.55], [-0.0, 8.62, 8.15], [-7.39, 7.68, 9.23], [-8.86, 5.48, 9.33], [-7.39, 3.35, 9.42], [-0.0, 1.3, 9.62], [-7.38, 5.71, 11.28], [-8.86, 7.68, 11.5], [-7.38, 1.1, 11.62], [0.0, 3.36, 11.64], [-7.38, 4.34, 12.61], [-0.0, 5.32, 13.6], [-7.38, 7.58, 13.6], [-0.01, 1.01, 13.71], [-7.38, 2.99, 13.96], [-0.0, 7.33, 15.55], [-7.38, 5.42, 15.83], [-0.02, 3.28, 15.92], [-7.38, 1.03, 15.86], [-0.03, 0.04, 16.89], [-7.38, 7.92, 17.83], [-8.78, 5.61, 18.01], [-7.38, 3.62, 17.92], [-8.77, 1.44, 18.19], [-5.16, 6.9, 31.25], [-5.16, 0.39, 31.49], [-7.38, 6.89, 29.1], [-5.16, 6.89, 29.18], [-5.16, 6.89, 26.92], [-5.16, 4.73, 26.92], [-7.38, 6.89, 24.68], [-5.17, 6.89, 24.65], [-5.18, 6.88, 22.39], [-7.38, 6.89, 22.45], [-7.38, 6.87, 20.29], [-5.17, 6.88, 19.86], [-5.16, 2.56, 31.25], [-5.16, 4.73, 31.49], [-7.38, 2.56, 29.1], [-5.16, 2.56, 29.18], [-5.16, 2.56, 26.92], [-5.16, 0.39, 26.92], [-7.38, 2.56, 24.71], [-5.17, 2.56, 24.66], [-5.19, 2.55, 22.42], [-7.38, 2.56, 22.51], [-7.38, 2.53, 20.38], [-5.16, 2.54, 19.98], [-2.94, 4.73, 31.25], [-2.94, 6.9, 31.49], [-5.16, 4.73, 29.1], [-2.95, 4.73, 29.18], [-2.95, 4.73, 26.92], [-2.95, 2.56, 26.92], [-5.16, 4.73, 24.71], [-2.95, 4.74, 24.68], [-2.95, 4.76, 22.45], [-5.16, 4.72, 22.48], [-5.14, 4.71, 20.32], [-2.95, 4.81, 20.19], [-0.73, 6.9, 31.25], [-0.73, 0.39, 31.49], [-2.95, 6.89, 29.1], [-0.73, 6.89, 29.18], [-0.73, 6.89, 26.92], [-0.73, 4.73, 26.92], [-2.95, 6.9, 24.71], [-0.74, 6.9, 24.65], [-0.72, 6.88, 22.4], [-2.95, 6.92, 22.47], [-2.95, 6.96, 20.3], [-0.73, 6.88, 19.85], [-2.94, 0.39, 31.25], [-2.94, 2.56, 31.49], [-5.16, 0.39, 29.1], [-2.95, 0.39, 29.18], [-2.95, 0.39, 26.92], [-2.95, 6.89, 26.92], [-5.16, 0.39, 24.71], [-2.95, 0.4, 24.7], [-2.95, 0.41, 22.48], [-5.16, 0.38, 22.5], [-5.14, 0.34, 20.35], [-2.95, 0.49, 20.29], [-0.73, 2.56, 31.25], [-0.73, 4.73, 31.49], [-2.95, 2.56, 29.1], [-0.73, 2.56, 29.18], [-0.73, 2.56, 26.92], [-0.73, 0.39, 26.92], [-2.95, 2.57, 24.73], [-0.73, 2.56, 24.66], [-0.71, 2.55, 22.42], [-2.95, 2.58, 22.54], [-2.95, 2.65, 20.42], [-0.73, 2.54, 19.98], [-7.37, 4.73, 31.25], [-7.37, 6.9, 31.49], [-0.73, 4.73, 29.1], [-7.38, 4.73, 29.18], [-7.38, 4.73, 26.92], [-7.38, 2.56, 26.92], [-0.74, 4.73, 24.71], [-7.38, 4.73, 24.66], [-7.38, 4.73, 22.45], [-0.74, 4.72, 22.48], [-0.75, 4.71, 20.33], [-7.38, 4.73, 19.73], [-7.37, 0.39, 31.25], [-7.37, 2.56, 31.49], [-0.73, 0.39, 29.1], [-7.38, 0.39, 29.18], [-7.38, 0.39, 26.92], [-7.38, 6.89, 26.92], [-0.74, 0.39, 24.71], [-7.38, 0.39, 24.69], [-7.38, 0.38, 22.51], [-0.74, 0.38, 22.5], [-0.76, 0.34, 20.35], [-7.38, 0.41, 19.58]], "relaxed_positions_A": [[-5.91, 7.17, 6.91], [-4.43, 5.37, 7.33], [-5.91, 3.3, 7.4], [-4.43, 1.16, 7.55], [-5.91, 8.62, 8.15], [-4.43, 7.68, 9.23], [-5.91, 5.48, 9.33], [-4.43, 3.35, 9.42], [-5.91, 1.3, 9.62], [-4.43, 5.71, 11.28], [-5.91, 7.68, 11.5], [-4.43, 1.1, 11.62], [-5.91, 3.36, 11.64], [-4.43, 4.34, 12.61], [-5.91, 5.33, 13.59], [-4.43, 7.58, 13.59], [-5.9, 1.01, 13.69], [-4.44, 2.99, 13.99], [-5.9, 7.33, 15.56], [-4.44, 5.32, 15.88], [-5.89, 3.27, 15.95], [-4.41, 0.98, 15.97], [-5.88, 0.03, 16.91], [-4.43, 7.6, 17.86], [-5.98, 5.6, 18.02], [-4.41, 3.23, 18.05], [-5.97, 1.41, 18.23], [-2.96, 7.17, 6.91], [-1.48, 5.37, 7.33], [-2.96, 3.3, 7.4], [-1.48, 1.16, 7.55], [-2.96, 8.62, 8.15], [-1.48, 7.68, 9.23], [-2.95, 5.48, 9.33], [-1.48, 3.35, 9.42], [-2.96, 1.3, 9.62], [-1.48, 5.71, 11.28], [-2.95, 7.68, 11.5], [-1.48, 1.1, 11.62], [-2.95, 3.36, 11.64], [-1.48, 4.34, 12.61], [-2.95, 5.29, 13.6], [-1.48, 7.58, 13.59], [-2.95, 0.99, 13.71], [-1.47, 2.99, 13.99], [-2.95, 7.23, 15.56], [-1.47, 5.32, 15.88], [-2.95, 3.21, 15.98], [-1.5, 0.98, 15.97], [-2.95, 8.6, 16.87], [-1.47, 7.6, 17.86], [-2.95, 5.21, 18.11], [-1.5, 3.23, 18.05], [-2.95, 1.01, 18.38], [-0.01, 7.17, 6.91], [-7.39, 5.37, 7.33], [-0.0, 3.3, 7.4], [-7.39, 1.16, 7.55], [-0.0, 8.62, 8.15], [-7.39, 7.68, 9.23], [-8.86, 5.48, 9.33], [-7.39, 3.35, 9.42], [-0.0, 1.3, 9.62], [-7.38, 5.71, 11.28], [-8.86, 7.68, 11.5], [-7.38, 1.1, 11.62], [0.0, 3.36, 11.64], [-7.38, 4.34, 12.61], [-0.0, 5.33, 13.59], [-7.38, 7.59, 13.58], [-0.01, 1.01, 13.69], [-7.38, 3.0, 13.97], [-0.0, 7.33, 15.56], [-7.38, 5.38, 15.83], [-0.01, 3.27, 15.95], [-7.38, 1.04, 15.9], [-0.02, 0.03, 16.91], [-7.38, 7.88, 17.83], [-8.79, 5.6, 18.02], [-7.38, 3.56, 17.98], [-8.79, 1.41, 18.23], [-5.16, 6.85, 31.38], [-5.16, 0.34, 31.62], [-7.38, 6.85, 29.24], [-5.17, 6.85, 29.31], [-5.17, 6.85, 27.06], [-5.17, 4.68, 27.06], [-7.38, 6.85, 24.75], [-5.17, 6.84, 24.8], [-5.19, 6.84, 22.6], [-7.38, 6.84, 22.55], [-7.38, 6.83, 20.38], [-5.18, 6.83, 19.65], [-5.16, 2.51, 31.38], [-5.16, 4.68, 31.62], [-7.38, 2.51, 29.24], [-5.17, 2.51, 29.31], [-5.17, 2.51, 27.06], [-5.17, 0.34, 27.06], [-7.38, 2.51, 24.75], [-5.17, 2.51, 24.8], [-5.2, 2.5, 22.53], [-7.38, 2.5, 22.61], [-7.38, 2.45, 20.46], [-5.17, 2.51, 20.03], [-2.95, 4.68, 31.38], [-2.95, 6.85, 31.62], [-5.17, 4.68, 29.24], [-2.95, 4.68, 29.31], [-2.95, 4.68, 27.06], [-2.95, 2.51, 27.06], [-5.16, 4.67, 24.75], [-2.95, 4.68, 24.8], [-2.95, 4.71, 22.51], [-5.16, 4.67, 22.57], [-5.17, 4.68, 20.4], [-2.95, 4.75, 20.21], [-0.73, 6.85, 31.38], [-0.73, 0.34, 31.62], [-2.95, 6.85, 29.24], [-0.74, 6.85, 29.31], [-0.74, 6.85, 27.06], [-0.74, 4.68, 27.06], [-2.95, 6.84, 24.76], [-0.73, 6.84, 24.8], [-0.72, 6.84, 22.6], [-2.95, 6.86, 22.57], [-2.95, 6.9, 20.39], [-0.73, 6.83, 19.64], [-2.95, 0.35, 31.38], [-2.95, 2.51, 31.62], [-5.17, 0.34, 29.24], [-2.95, 0.34, 29.31], [-2.95, 0.34, 27.06], [-2.95, 6.85, 27.06], [-5.16, 0.35, 24.76], [-2.95, 0.35, 24.82], [-2.95, 0.35, 22.53], [-5.16, 0.34, 22.59], [-5.14, 0.28, 20.43], [-2.95, 0.42, 20.35], [-0.73, 2.51, 31.38], [-0.73, 4.68, 31.62], [-2.95, 2.51, 29.24], [-0.74, 2.51, 29.31], [-0.74, 2.51, 27.06], [-0.74, 0.34, 27.06], [-2.95, 2.52, 24.77], [-0.74, 2.51, 24.8], [-0.7, 2.5, 22.53], [-2.95, 2.52, 22.62], [-2.95, 2.61, 20.48], [-0.73, 2.51, 20.03], [-7.38, 4.68, 31.38], [-7.38, 6.85, 31.62], [-0.74, 4.68, 29.24], [-7.38, 4.68, 29.31], [-7.38, 4.68, 27.06], [-7.38, 2.51, 27.06], [-0.74, 4.67, 24.75], [-7.38, 4.68, 24.8], [-7.38, 4.69, 22.6], [-0.74, 4.67, 22.57], [-0.73, 4.69, 20.4], [-7.38, 4.73, 19.66], [-7.38, 0.35, 31.38], [-7.38, 2.51, 31.62], [-0.74, 0.34, 29.24], [-7.38, 0.34, 29.31], [-7.38, 0.34, 27.06], [-7.38, 6.85, 27.06], [-0.74, 0.35, 24.76], [-7.38, 0.34, 24.8], [-7.38, 0.32, 22.6], [-0.74, 0.34, 22.59], [-0.76, 0.28, 20.43], [-7.38, 0.37, 19.6]], "largest_force_eV_per_A": 0.069}, "run_times": ["structure search with the learned potential PET-MAD and D3 (177 atoms): 356 s on 16 vCPUs (AMD EPYC).", "r²SCAN+rVV10 relaxation of a slab in our DFT code, 5 runs (81 to 177 atoms): 55 to 1,094 s each on 16 vCPUs (AMD EPYC).", "r²SCAN+rVV10 single point of a slab in our DFT code, 5 runs (81 to 177 atoms): 31 to 408 s each on 16 vCPUs (AMD EPYC)."]}